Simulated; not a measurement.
{"title": "The residual resistivity of Rh (fcc) with P on sites of Rh, 2.9 for each 100 of all its sites", "composition, at.%": {"Rh": 97.1, "P": 2.9}, "the perfect crystal": "Rh (fcc), Fm-3m (225)", "series": ["The residual resistivity of Rh (fcc) with P on sites of Rh", "The residual resistivity of Rh (fcc) with defects, about 3 for each 100 of all the crystal's sites", "The residual resistivity of metals with P on sites of the host, about 3 for each 100 of all the crystal's sites"], "method": "The Kubo–Greenwood formula, summed by our own script on the levels and velocities of plane-wave PAW DFT in VASP 6.6.1, in r²SCAN, PBEsol and LDA, all on structures that PBEsol relaxed at 400 eV on 2×2×2 k-points. Each method has one self-consistent run on each cell, on 8 other inequivalent k-points, at 400 eV, with a Gaussian smearing of 0.1 eV and the PBE PAW datasets P and Rh. The runs have no spin, and no moments were tried. A periodic cell conducts perfectly by itself, so each one's conductivity, as a mean over directions, was summed with an added scattering rate η of 0.1 to 0.5 eV (a Lorentzian's half width), and fitted to 1/(ρ + aη) + cη. The result is the cells' mean ρ, and the extrapolation is our own. The atoms are at rest, so it leaves out phonons, as well as grain boundaries, surfaces, spin–orbit coupling and localisation beyond the cell.", "structures found by": "Three supercells of different shapes each had 208 Rh sites. In each, 6 random Rh atoms were replaced by P. Each cell was shaken and relaxed on the learned potential PET-MAD, and PBEsol then relaxed its atoms and its cell. The disorder is frozen in, and wasn't annealed. We didn't calculate whether the crystal would hold so much, or would hold it in this form, so a real film may instead have other defects, clusters or a second phase.", "our tests": "We compared about 680 of our results with about 3 defects for each 100 sites, in PBEsol, with the dilute limit by another method and program, which they needn't match exactly. In hosts with ample carriers, about 530 defects with no spin gave a median of 0.99 times that limit, with four fifths between 0.78 and 1.22 times, and all between 0.3 and 2.5. Another 70 weak scatterers, whose limit is under 5 µΩ·cm, gave 0.8 to 2.3 times, and 34 that were run with spin 0.2 to 1.9. In semimetals and other hosts with few carriers, 46 gave 0.1 to 3.3 times. That leaves out the cases that we call unresolved and ten whose guests lay in another place, and no larger amount was compared. The functionals share these errors, so their spread is no bound on them.", "lab check": "This method narrowly passed its lab check on crystals. r²SCAN (or PBEsol, for three with moments) was off by a factor of 1.32 on average, where our limit for passing is 1.35, against the measured residual resistivities of 21 crystals with 2 to 26% of vacancies or solutes. It gave 0.6 to 1.3 times the measured value, but 3.5 times for one nitride whose perfect crystal is unstable. It put in the right order all ten pairs that differ only in amount, and whose measured values differ by over 20%. None had interstitials or exchanged atoms, and none was of NiAl, TiN, Ru, Mo, Rh or Ir.", "results": {"r²SCAN": {"the residual resistivity, in µΩ·cm": 11.4, "the same from each cell alone, µΩ·cm": [10.8, 11.3, 12.1], "the same from η of 0.2 to 0.6 eV, µΩ·cm": 12.0, "the same for the perfect crystal, which should give zero, µΩ·cm": 0.3, "states at the Fermi level, per eV and atom": 1.1, "the perfect crystal's states there": 1.1}, "PBEsol": {"the residual resistivity, in µΩ·cm": 11.7, "the same from each cell alone, µΩ·cm": [10.9, 11.7, 12.3], "the same from η of 0.2 to 0.6 eV, µΩ·cm": 12.3, "the same for the perfect crystal, which should give zero, µΩ·cm": 0.3, "states at the Fermi level, per eV and atom": 1.2, "the perfect crystal's states there": 1.2}, "LDA": {"the residual resistivity, in µΩ·cm": 11.7, "the same from each cell alone, µΩ·cm": [10.9, 11.7, 12.3], "the same from η of 0.2 to 0.6 eV, µΩ·cm": 12.3, "the same for the perfect crystal, which should give zero, µΩ·cm": 0.3, "states at the Fermi level, per eV and atom": 1.2, "the perfect crystal's states there": 1.2}}, "the methods' range, as % of their mean": 3, "the resistivity over the number of defects for each 100 of all the sites, µΩ·cm": {"r²SCAN": 4.0, "PBEsol": 4.1, "LDA": 4.1}, "each element's rough share of the states at the Fermi level within the atoms' spheres, in r²SCAN, %": {"Rh": 100, "P": 0}, "the relaxed cells, in PBEsol": {"density, g/cm³": 12.5, "the perfect crystal's density, g/cm³": 12.7, "swelling over the perfect crystal with as many sites, % by volume (unsure by 0.5 points or more)": -0.3, "the largest principal strain of any cell against the perfect crystal, at equal volumes, % (unsure by up to 2 points)": 0.2, "rms move of the atoms from their sites, Å": 0.07, "shortest and typical distance from an atom of the first element to the nearest of the second, Å": {"P–P": [3.2, 4.19], "P–Rh": [2.32, 2.48], "Rh–Rh": [2.55, 2.65]}}, "the first cell": {"vectors, Å": [[3.764, -9.429, 9.437], [3.762, -7.552, -11.331], [13.184, 5.666, 0.005]], "atoms, Å": [["P", 15.1, -0.05, -3.91], ["P", 11.32, -7.52, 7.6], ["P", 3.75, -2.0, -2.18], ["P", 11.32, 1.95, 2.01], ["P", 3.75, 0.46, 0.01], ["P", 3.73, -1.99, 2.15], ["Rh", 16.97, -3.79, -9.46], ["Rh", 16.95, -5.67, -7.57], ["Rh", 16.95, -7.55, -5.67], ["Rh", 15.06, -11.31, -3.79], ["Rh", 16.95, -9.44, -3.78], ["Rh", 18.84, -7.56, -3.77], ["Rh", 15.07, -13.18, -1.9], ["Rh", 16.95, -11.33, -1.89], ["Rh", 18.84, -9.45, -1.89], ["Rh", 11.3, -5.66, -9.43], ["Rh", 13.19, -3.8, -9.45], ["Rh", 15.07, -1.9, -9.44], ["Rh", 9.41, -9.43, -7.57], ["Rh", 11.3, -7.55, -7.55], ["Rh", 13.19, -5.66, -7.56], ["Rh", 15.08, -3.8, -7.59], ["Rh", 9.42, -11.32, -5.67], ["Rh", 11.3, -9.43, -5.67], ["Rh", 13.18, -7.54, -5.67], ["Rh", 15.07, -5.66, -5.66], ["Rh", 16.94, -3.78, -5.66], ["Rh", 9.41, -13.2, -3.78], ["Rh", 11.3, -11.32, -3.78], ["Rh", 13.17, -9.43, -3.78], ["Rh", 15.06, -7.55, -3.78], ["Rh", 16.95, -5.66, -3.78], ["Rh", 9.39, -15.09, -1.89], ["Rh", 11.3, -13.19, -1.89], ["Rh", 13.18, -11.32, -1.89], ["Rh", 15.06, -9.43, -1.89], ["Rh", 16.95, -7.55, -1.89], ["Rh", 15.06, -11.31, 0.0], ["Rh", 16.95, -9.44, 0.0], ["Rh", 18.84, -7.55, 0.01], ["Rh", 5.75, -7.62, -9.51], ["Rh", 7.54, -5.66, -9.43], ["Rh", 9.42, -3.77, -9.43], ["Rh", 5.65, -9.44, -7.55], ["Rh", 7.55, -7.57, -7.56], ["Rh", 9.42, -5.66, -7.54], ["Rh", 11.3, -3.77, -7.54], ["Rh", 13.19, -1.9, -7.55], ["Rh", 15.07, -0.01, -7.56], ["Rh", 5.65, -11.33, -5.66], ["Rh", 7.54, -9.43, -5.66], ["Rh", 9.42, -7.54, -5.66], ["Rh", 11.3, -5.66, -5.65], ["Rh", 13.19, -3.77, -5.67], ["Rh", 15.08, -1.87, -5.65], ["Rh", 7.52, -11.32, -3.79], ["Rh", 9.42, -9.44, -3.78], ["Rh", 11.3, -7.54, -3.77], ["Rh", 13.18, -5.66, -3.78], ["Rh", 15.07, -3.77, -3.78], ["Rh", 7.52, -13.2, -1.89], ["Rh", 9.41, -11.32, -1.89], ["Rh", 11.29, -9.42, -1.88], ["Rh", 13.18, -7.54, -1.89], ["Rh", 15.07, -5.66, -1.89], ["Rh", 16.96, -3.77, -1.89], ["Rh", 7.54, -15.11, 0.0], ["Rh", 9.41, -13.2, 0.0], ["Rh", 11.3, -11.32, 0.0], ["Rh", 13.18, -9.43, 0.0], ["Rh", 15.07, -7.54, -0.01], ["Rh", 16.96, -5.66, 0.0], ["Rh", 13.18, -11.31, 1.89], ["Rh", 15.06, -9.43, 1.88], ["Rh", 16.94, -7.55, 1.89], ["Rh", 3.78, -7.56, -7.56], ["Rh", 5.67, -5.68, -7.58], ["Rh", 7.54, -3.76, -7.53], ["Rh", 5.64, -7.55, -5.66], ["Rh", 7.53, -5.66, -5.66], ["Rh", 9.42, -3.77, -5.66], ["Rh", 11.3, -1.89, -5.66], ["Rh", 13.19, 0.0, -5.65], ["Rh", 5.65, -9.44, -3.78], ["Rh", 7.53, -7.55, -3.78], ["Rh", 9.42, -5.65, -3.77], ["Rh", 11.3, -3.77, -3.77], ["Rh", 13.21, -1.87, -3.78], ["Rh", 5.65, -11.33, -1.89], ["Rh", 7.54, -9.43, -1.89], ["Rh", 9.41, -7.54, -1.89], ["Rh", 11.3, -5.66, -1.89], ["Rh", 13.18, -3.77, -1.89], ["Rh", 15.05, -1.88, -1.9], ["Rh", 7.53, -11.32, 0.0], ["Rh", 9.41, -9.43, 0.0], ["Rh", 11.29, -7.53, 0.0], ["Rh", 13.19, -5.66, 0.0], ["Rh", 15.07, -3.77, 0.0], ["Rh", 7.54, -13.22, 1.88], ["Rh", 9.41, -11.32, 1.89], ["Rh", 11.29, -9.42, 1.89], ["Rh", 13.18, -7.54, 1.89], ["Rh", 15.07, -5.65, 1.88], ["Rh", 16.95, -3.77, 1.9], ["Rh", 13.19, -9.42, 3.77], ["Rh", 15.07, -7.55, 3.77], ["Rh", 16.95, -5.67, 3.77], ["Rh", 3.77, -5.68, -5.69], ["Rh", 5.65, -3.78, -5.67], ["Rh", 7.54, -1.89, -5.68], ["Rh", 3.75, -7.53, -3.77], ["Rh", 5.65, -5.65, -3.77], ["Rh", 7.52, -3.77, -3.77], ["Rh", 9.41, -1.88, -3.77], ["Rh", 11.29, 0.0, -3.77], ["Rh", 13.2, 1.86, -3.77], ["Rh", 5.65, -7.55, -1.89], ["Rh", 7.52, -5.65, -1.89], ["Rh", 9.41, -3.77, -1.89], ["Rh", 11.3, -1.88, -1.88], ["Rh", 13.18, -0.01, -1.89], ["Rh", 5.65, -9.44, 0.0], ["Rh", 7.53, -7.55, 0.0], ["Rh", 9.4, -5.64, 0.0], ["Rh", 11.29, -3.77, 0.0], ["Rh", 13.17, -1.89, 0.0], ["Rh", 15.03, -0.03, 0.01], ["Rh", 5.65, -11.32, 1.88], ["Rh", 7.53, -9.43, 1.89], ["Rh", 9.4, -7.53, 1.89], ["Rh", 11.3, -5.65, 1.89], ["Rh", 13.18, -3.77, 1.89], ["Rh", 15.06, -1.9, 1.89], ["Rh", 7.53, -11.32, 3.77], ["Rh", 9.41, -9.43, 3.77], ["Rh", 11.3, -7.54, 3.76], ["Rh", 13.19, -5.66, 3.78], ["Rh", 15.08, -3.77, 3.79], ["Rh", 13.16, -7.55, 5.68], ["Rh", 15.08, -5.66, 5.68], ["Rh", 16.96, -3.78, 5.67], ["Rh", 15.07, 1.86, -5.65], ["Rh", 3.74, -3.82, -3.78], ["Rh", 5.65, -1.89, -3.76], ["Rh", 7.54, 0.0, -3.8], ["Rh", 3.74, -5.69, -1.91], ["Rh", 5.59, -3.69, -1.83], ["Rh", 7.52, -1.88, -1.87], ["Rh", 9.38, 0.01, -1.89], ["Rh", 11.31, 1.88, -1.89], ["Rh", 13.19, 3.76, -1.86], ["Rh", 3.77, -7.55, 0.0], ["Rh", 5.66, -5.65, 0.0], ["Rh", 7.51, -3.75, 0.0], ["Rh", 9.4, -1.87, 0.0], ["Rh", 11.3, 0.03, 0.02], ["Rh", 13.19, 1.89, 0.02], ["Rh", 5.66, -7.55, 1.9], ["Rh", 7.52, -5.64, 1.88], ["Rh", 9.41, -3.76, 1.88], ["Rh", 11.3, -1.88, 1.89], ["Rh", 13.17, 0.01, 1.89], ["Rh", 5.65, -9.44, 3.78], ["Rh", 7.53, -7.54, 3.77], ["Rh", 9.41, -5.64, 3.76], ["Rh", 11.3, -3.77, 3.77], ["Rh", 13.19, -1.88, 3.78], ["Rh", 15.07, 0.0, 3.79], ["Rh", 5.65, -11.33, 5.68], ["Rh", 7.55, -9.46, 5.69], ["Rh", 9.42, -7.53, 5.65], ["Rh", 11.3, -5.67, 5.67], ["Rh", 13.19, -3.78, 5.66], ["Rh", 15.07, -1.89, 5.67], ["Rh", 13.16, -5.67, 7.55], ["Rh", 15.08, -3.77, 7.56], ["Rh", 1.88, -3.8, -1.89], ["Rh", 5.76, 0.08, -1.91], ["Rh", 3.72, -3.93, -0.01], ["Rh", 4.84, -1.59, -0.04], ["Rh", 7.51, -0.03, 0.01], ["Rh", 9.37, 1.88, -0.03], ["Rh", 11.3, 3.73, 0.03], ["Rh", 3.76, -5.69, 1.89], ["Rh", 5.59, -3.67, 1.82], ["Rh", 7.52, -1.88, 1.87], ["Rh", 9.45, 0.03, 1.88], ["Rh", 3.77, -7.54, 3.78], ["Rh", 5.65, -5.65, 3.77], ["Rh", 7.52, -3.76, 3.75], ["Rh", 9.41, -1.88, 3.77], ["Rh", 11.3, 0.02, 3.77], ["Rh", 5.67, -7.55, 5.66], ["Rh", 7.53, -5.64, 5.65], ["Rh", 9.41, -3.77, 5.66], ["Rh", 11.3, -1.89, 5.66], ["Rh", 5.68, -9.46, 7.58], ["Rh", 7.55, -7.56, 7.55], ["Rh", 9.44, -5.67, 7.54], ["Rh", 2.03, -1.9, -0.04], ["Rh", 5.7, 1.9, 0.0], ["Rh", 1.92, -3.76, 1.88], ["Rh", 5.68, 0.01, 1.9], ["Rh", 3.77, -3.79, 3.79], ["Rh", 3.77, -5.67, 5.68], ["Rh", 3.77, -7.55, 7.55], ["Rh", 0.02, -0.03, 0.0]]}, "run_times": ["relaxations with the learned potential PET-MAD, and not DFT, 4 runs (208 atoms): 39 to 68 s each on 4 vCPUs (AMD EPYC).", "PBEsol relaxation, in VASP, 5 runs (208 atoms): 1,520 to 6,031 s each on 32 vCPUs (AMD EPYC, Intel Xeon).", "r²SCAN single point with optical matrix elements, in VASP, 6 runs (208 atoms): 2,583 to 4,215 s each on 32 vCPUs (AMD EPYC).", "PBEsol single point with optical matrix elements, in VASP, 6 runs (208 atoms): 1,540 to 4,339 s each on 32 vCPUs (AMD EPYC, Intel Xeon).", "LDA single point with optical matrix elements, in VASP, 6 runs (208 atoms): 1,987 to 3,843 s each on 32 vCPUs (AMD EPYC, Intel Xeon)."]}